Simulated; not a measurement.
{"formula": "Cd2OSe", "space_group": "I-42d", "property": "point defect", "of": {"defect": "Cd vacancy"}, "method": {"name": "r²SCAN supercell at one k-point, searched from several starting structures in PBEsol, corrected for its size, and set against HSE06's band edges", "program": "VASP 6.6.1, with our DFT code for the band edges and the permittivity, and pydefect 0.10.1 for the correction", "known_error": "This sort of defect wasn't checked systematically, but donors' levels deeper than 0.1 eV were 0.4 eV from measured ones on average, and anion vacancies' 0.6 eV; formation energies were 0.5 eV off for Schottky and Frenkel pairs, nearly all in halides, and a like calculation of neutral oxygen vacancies was 0.8 eV off."}, "notes": ["Charges from +4 to −2 were calculated, in a supercell of 48 atoms whose images lie 10.4 Å apart. There, at one mean-value k-point, away from Γ, VASP relaxed 32 defect structures with PBEsol, and then, with r²SCAN, the best at each charge that the defect held. A relaxation stops, often at its first step in the second functional, once it is predicted to gain under 4 meV more in the first or 8 meV in the second, and that gain is counted. One that runs out of steps may have up to 50 meV left. The size correction (after Kumagai and Oba) uses a static permittivity of 12.2 to 12.7 by axis, from our DFT code's perturbation theory with r²SCAN. That functional gives this crystal a direct gap of only 0.29 eV, so the permittivity is a rough one, from a coarse k-mesh that avoids the points of high symmetry.", "The remaining notes are on the crystal's structure and ground state.", "The gap of an oxide of Zn, Cd, In or tetravalent Sn in r²SCAN is often half the real one."], "caution": "Some of these results are doubtful; see the notes after them.", "structure": {"cell": {"a": 5.609, "c": 10.962}, "sites": [["Cd", "8d", 0.1815, 0.25, 0.125], ["O", "4a", 0, 0, 0], ["Se", "4b", 0, 0, 0.5]], "relaxed_in": "r²SCAN", "starting_structure": "a calculated one from the Alexandria database"}, "values": {"host_band_gap_eV": 0.84, "stable_charges": [4, 2, 0], "further_charges_may_be_stable": true, "transition_levels": [{"charges": "+4/+2", "above_valence_band_eV": 0.17, "below_conduction_band_eV": 0.67}, {"charges": "+2/0", "above_valence_band_eV": 0.74, "below_conduction_band_eV": 0.1}], "formation_energy_with_fermi_level_at_valence_band_top_eV": {"+4": 0.34, "+3": 0.78, "+2": 0.68, "0": 2.15, "-1": 3.35, "-2": 4.39}, "formation_energy_with_fermi_level_in_mid_gap_eV": 1.52, "growth_for_these_energies": {"favours_the_defect": "most", "chemical_potentials_from_elements_at_0_K_eV": {"Cd": -1.16}, "in_equilibrium_with": ["the phases into which the crystal would decompose, in its place", "solid CdO from the Materials Project", "solid CdSe from the Materials Project", "solid CdSeO₃ from the Materials Project"]}, "opposite_growth": {"chemical_potentials_from_elements_at_0_K_eV": {"Cd": 0.0}, "in_equilibrium_with": ["the phases into which the crystal would decompose, in its place", "elemental Cd"], "adds_to_formation_energy_eV": 1.16}, "capture_of_a_carrier": {"charge_before": 3, "captures": "hole", "zero_phonon_line_eV": 0.44, "relaxation_energy_eV": 1.24, "mean_phonon_energy_meV": null, "huang_rhys_factor": null, "classical_barrier_to_nonradiative_capture_eV": null, "emission_peak_if_radiative_eV": null, "emission_width_at_300_K_eV": null}}, "ground_state": {"method": "r²SCAN", "program": "our DFT code", "energy_above_hull_meV_per_atom": 84, "magnetic_order": "none"}, "notes_on_the_results": {"notes": ["Aligned by the mean electrostatic potential, HSE06's valence-band top lies 0.36 eV below r²SCAN's, and its conduction-band bottom 0.19 eV above r²SCAN's, whose gap is 0.28 eV with the supercell's settings. Unless it is said below, a deep level stays put while those edges move, so its depth changes by that edge's shift.", "The level (+4/+2) takes more than one electron at once (negative U), and there the charge +3 lies 0.27 eV higher. The level (+2/0) takes more than one electron at once, but there the charge +1 lies 0.07 eV higher by a hydrogen-like estimate, so near that a negative U isn't shown. No negative state was found to be stable in the gap (though the crossing (0/−1) lies only 0.36 eV inside the conduction band).", "At a charge of 0, its 2 nearest O (at first 2.21 Å away) move about 0.25 Å outwards, and its 2 nearest Se (at first 2.65 Å away) move about 0.65 Å inwards, and two Se have formed a bond of 2.40 Å. At a charge of +2, one Se atom nearby moves 2.2 Å, into the empty site, and then has 1 O at 1.82 Å and 1 Se at 2.39 Å. At a charge of +4, one Se atom nearby moves 2.4 Å, into the empty site, and then has 2 O at 1.70 to 1.74 Å and 1 Se at 2.42 Å.", "At a charge of −2 it or the atoms near it can rearrange, but the best such structure that was found misses being stable by 0.56 eV where it comes nearest: its 2 nearest O (at first 2.21 Å away) move about 0.3 Å outwards, and its 2 nearest Se (at first 2.65 Å away) move about 0.3 Å inwards.", "These energies put the crystal 84 meV per atom above its competing phases of other formulas, so it is taken as level with them, which narrows the chemical potentials' range or fixes them.", "At a charge of +3 the defect can capture a hole from the valence-band top, which frees 0.44 eV. The atoms then rearrange, by 30.8 amu^½ Å in mass-weighted distance, and give 1.24 eV to phonons, which is more than that, so it gives off no light. An atom moves by 1.5 Å or more, so that distance is too long if a like site lies nearer. By the forces that set off that motion, the phonons' mean energy is 15 meV, and so the Huang–Rhys factor is 82. The two states' parabolas cross 0.13 eV up, which is the classical barrier to capture without light. Any error in HSE06's gap passes into these energies. This capture is at the level (+4/+3), 0.44 eV above the valence-band top and 0.40 eV below the conduction-band bottom. That isn't among the levels above, since the state at a charge of +3 misses being stable by 0.27 eV where it comes nearest. In that state, with one unpaired electron and 83% of the atoms' spin on one Se and two O, one Se atom nearby moves 2.8 Å, into the empty site, and then has 2 O at 1.98 to 2.02 Å and 1 Se at 2.38 Å. One pair of parabolas doesn't describe so long a move, so the phonons' energy, the Huang–Rhys factor and the barrier can't be trusted. In our tests in GaN, this method's emission peaks were 0.15 to 0.9 eV too low.", "At a charge of 0 or above, the vacancy's holes can bond the anions around it in many ways. So further starting structures brought those anions together, or moved one towards the empty site. The most promising new structures, if any, were also relaxed in r²SCAN, and count where it finds them clearly lower. A still lower one isn't ruled out. That near the valence-band top, and at so high a charge, (+4/+2) may not lie in the gap at all, given the error of the correction for the cell's size.", "O₂ is taken as no richer than at 1000 K and 1 bar, and all else is at 0 K. No growth is in equilibrium with so unstable a crystal. Its own atoms' chemical potentials are on average 0.08 eV higher than those that are used, and one element's may be many times that, which would shift the formation energies, but not the levels.", "The size correction reaches 1.8 eV, so the energy at a charge of +4 is less sure. The level (+4/+2) lies inside r²SCAN's own valence band, and would leave the gap if it moved with that edge to HSE06's. At a charge of +4 it has in effect become Se on Cd's site beside a vacancy of Se. No barrier to that change was calculated, so a plain vacancy may persist, with other levels. Only the nearest neighbours are listed, so longer bonds may be left out."]}, "run_times": {"this_property": ["Our DFT code, r²SCAN single point (8 atoms, 75 k-points): 8 s on 4 vCPUs (Intel Xeon Platinum 8375C).", "Our DFT code, HSE06 single point (8 atoms, 5×5×5 k-mesh): 34 s on 16 vCPUs (AMD EPYC).", "Our DFT code, HSE06 single point with band energies (8 atoms, 5×5×5 k-mesh, bands at 3 k-points): 47 s on 16 vCPUs (AMD EPYC).", "Our DFT code, r²SCAN single point with band energies (8 atoms, 5×5×5 k-mesh, bands at 4 k-points): 7 s on 4 vCPUs (AMD EPYC).", "Our DFT code, r²SCAN DFPT permittivity and Born charges with their ground state (8 atoms, 75 k-points): 7.1 min on 4 vCPUs (Intel Xeon 6975P-C).", "Our DFT code, r²SCAN DFPT Γ-point phonons with their ground state (8 atoms, 75 k-points): 57 min on 4 vCPUs (Intel Xeon Platinum 8375C).", "pydefect, finite-size charge corrections, 32 runs: 2 to 3 s each on 4 vCPUs, summing to 67 s.", "Its runs, timed or not, include those on the perfect crystal, and any on an element, but not those behind its hull of competing phases."]}}